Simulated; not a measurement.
{"formula": "Ba3P6O6N8", "space_group": "P-3", "property": "quasiparticle band gap", "method": {"name": "G₀W₀ from r²SCAN, without phonons or spin–orbit coupling, but for the values that name the coupling", "program": "dft", "known_error": "In our tests on 25 oxides such as SnO₂, CaO and LaAlO₃, G₀W₀ from r²SCAN missed 12 measured band gaps by 0.4 eV on average, either way, and lay 0.3 above 13 edges of absorption."}, "notes": ["For the gap with spin–orbit coupling, each band edge is moved as the coupling moves it in r²SCAN.", "Excitons absorb light below this gap: by some tens of meV in a covalent semiconductor, by up to several tenths of an eV in an oxide, and by 1 to 4 eV where molecular ions or separate groups, such as NO₂⁻ or VO₄³⁻, hold them.", "The DFT code gives the quasiparticle levels, and our own scripts extrapolate them in plane waves and k-points and interpolate them onto a denser mesh of k-points.", "Coordinates of k are in the reciprocal axes of the conventional cell."], "caution": "Some of these results are doubtful; see the notes after them.", "values": {"band_gap_eV": 6.98, "gap_type": "direct, or nearly so", "valence_top_at": "Γ", "conduction_bottom_at": "Γ", "least_direct_gap_eV": 6.98, "numerical_error_eV": 0.08, "quasiparticle_weight_at_valence_top": 0.8, "quasiparticle_weight_at_conduction_bottom": 0.85, "gap_between_the_same_states_in_r²SCAN_eV": 5.24, "gap_between_the_same_states_with_bare_exchange_eV": 13.3, "band_gap_with_spin_orbit_eV": 6.98, "least_direct_gap_with_spin_orbit_eV": 6.98}, "structure": {"cell": {"a": 7.419, "c": 6.333}, "sites": [["Ba", "1a", 0, 0, 0], ["Ba", "2d", "1/3", "2/3", 0.1146], ["P", "6g", 0.1763, 0.4002, 0.6027], ["O", "6g", 0.0772, 0.3679, 0.8211], ["N", "2d", "1/3", "2/3", 0.5724], ["N", "6g", 0.0229, 0.3283, 0.4019]], "relaxed_in": "r²SCAN", "starting_structure": "a measured one from the Crystallography Open Database"}, "ground_state": {"method": "r²SCAN", "program": "dft", "energy_above_hull_meV_per_atom": 0, "band_gap_eV": 5.12, "magnetic_order": "none"}, "notes_on_the_results": {"notes": ["Other k-points, in another valley or along a flat band, lie so near an edge in energy that whether the gap is direct is too close to tell. Taken at face value, the valence band is about as high at A as at Γ.", "In r²SCAN the conduction-band bottom lies elsewhere, at a point near k = (0.67, −0.33, 0.4). G₀W₀ puts the band there 0.06 eV above its own bottom.", "On 24 k-points, with the screening and the empty bands cut off at 100 eV, G₀W₀'s gap is an unconverged 6.48 eV. Extrapolating the mesh, from 9 and 24 points, changes that by 0.00 eV. Extrapolating the basis, by runs with harder PAW files and cutoffs of up to 260 eV on a coarser mesh, and by a remainder that is fitted to higher cutoffs in small cells, changes it by +0.50 eV. The numerical error is about ±0.08 eV, mostly from the basis.", "Spin–orbit coupling changes r²SCAN's gap by under 0.02 eV."]}, "run_times": {"this_property": ["G₀W₀@r²SCAN quasiparticle energies with their ground state, 4 runs (23 atoms): from 12 s (3 k-points, 754 bands, 100 eV screening cutoff) to 70 s (3 k-points, 1,521 bands, 165 eV screening cutoff) on 4 vCPUs, summing to 2.2 min.", "G₀W₀@r²SCAN quasiparticle energies with their ground state, 2 runs (23 atoms): 34 s (24 k-points, 754 bands, 100 eV screening cutoff) and 48 s (3 k-points, 2,942 bands, 260 eV screening cutoff) on 16 vCPUs (AMD EPYC).", "r²SCAN single point with band energies, 2 runs (23 atoms, 36 k-points): 11 s (bands at 2 k-points) and 12 s (bands at 6 k-points) on 4 vCPUs (AMD EPYC).", "r²SCAN+SOC single point with band energies (23 atoms, 36 k-points, with a search for the band edges over many further k-points): 23 s on 16 vCPUs (AMD EPYC).", "Together these used 38 vCPU-minutes."]}}